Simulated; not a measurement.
{"formula": "C11H8ClN5O7", "space_group": "P-1", "property": "refractive index and optical absorption", "method": {"name": "r²SCAN+rVV10 by independent particles, moved to HSE06's gap, without excitons, local fields, phonons or spin–orbit coupling", "program": "dft", "known_error": "In our tests on three crystals of molecules or rare-gas atoms the refractive index was 6 to 9% too high, partly because their relaxed cells are denser than the measured ones."}, "notes": ["Local fields, which are strong in a molecule or a molecular ion, would lower the index most along its bonds, and can halve the birefringence, though they hardly changed a carbonate's.", "The onsets rest on HSE06's gap, which is too narrow in such crystals, and leave out excitons, which lower a real edge and so take back much of that error, or reverse it. In our two tests, that gap lay 0.3 and 0.4 eV above the measured edge of absorption.", "Coordinates of k are in the reciprocal axes of the conventional cell."], "caution": "The crystal's structure or ground state is in some doubt; see the notes after the results.", "values": {"refractive_index_at_long_wavelengths": 1.92, "electronic_permittivity": 3.7, "refractive_index_at_589_nm": 2.06, "refractive_index_at_589_nm_by_polarisation": {"at 17° from a": 1.82, "at 34° from b": 2.01, "at 39° from c": 2.31}, "birefringence_at_long_wavelengths": 0.383, "birefringence_at_589_nm": 0.497, "abbe_number": null, "onset_of_direct_absorption_at_1_per_μm_eV": 2.92, "onset_above_band_gap_eV": 0.44, "onset_of_direct_absorption_at_10_per_μm_eV": 2.99, "direct_absorption_at_589_nm_per_μm": 0, "efficiency_of_an_ideal_solar_cell_0.5_μm_thick_by_direct_absorption_percent": 7.1}, "structure": {"cell": {"a": 6.996, "b": 8.116, "c": 12.019, "alpha": 96.36, "beta": 106.28, "gamma": 92.51}, "sites": [["C", "2i", 0.0277, 0.3782, 0.1217], ["C", "2i", 0.0351, 0.8178, 0.0496], ["C", "2i", 0.1044, 0.2631, 0.0524], ["C", "2i", 0.2335, 0.7845, 0.0787], ["C", "2i", 0.243, 0.995, 0.5702], ["C", "2i", 0.2527, 0.0755, 0.678], ["C", "2i", 0.2728, 0.0906, 0.4861], ["C", "2i", 0.2773, 0.2547, 0.7106], ["C", "2i", 0.2977, 0.6683, 0.0072], ["C", "2i", 0.2983, 0.2621, 0.5077], ["C", "2i", 0.2972, 0.3427, 0.6148], ["H", "2i", 0.0159, 0.0915, 0.8943], ["H", "2i", 0.2127, 0.4996, 0.8574], ["H", "2i", 0.2229, 0.8604, 0.5527], ["H", "2i", 0.318, 0.3331, 0.4405], ["H", "2i", 0.3376, 0.849, 0.1571], ["H", "2i", 0.3417, 0.1405, 0.0338], ["H", "2i", 0.3877, 0.27, 0.1628], ["H", "2i", 0.4503, 0.6357, 0.0238], ["O", "2i", 0.0928, 0.8622, 0.7355], ["O", "2i", 0.2207, 0.8603, 0.3496], ["O", "2i", 0.2713, 0.3183, 0.8088], ["O", "2i", 0.3068, 0.5906, 0.5397], ["O", "2i", 0.3312, 0.0925, 0.3075], ["O", "2i", 0.35, 0.5999, 0.7258], ["O", "2i", 0.346, 0.0011, 0.864], ["N", "2i", 0.1648, 0.5911, 0.9103], ["N", "2i", 0.2291, 0.9725, 0.7651], ["N", "2i", 0.275, 0.0097, 0.374], ["N", "2i", 0.3004, 0.2369, 0.0801], ["N", "2i", 0.3188, 0.5217, 0.6277], ["Cl", "2i", 0.1719, 0.4849, 0.2502]], "relaxed_in": "r²SCAN+rVV10", "starting_structure": "a measured one from the Crystallography Open Database"}, "ground_state": {"method": "r²SCAN+rVV10", "program": "dft", "energy_above_hull_meV_per_atom": 513, "magnetic_order": "none"}, "notes_on_the_results": {"notes": ["Every transition is moved up by 0.80 eV, which makes the least direct gap 2.48 eV, as in HSE06. That is also its band gap, to within 0.02 eV.", "The transition across r²SCAN+rVV10's least direct gap, at the zone-boundary point k = (0, 0, 0.5), is forbidden or nearly so: its Kane energy 2|p|²/m is under 0.01 eV. The first transition at that point whose mean Kane energy is 1 eV or more lies 1.09 eV higher.", "Direct absorption that is under 1 per μm, but can still matter in a thick piece, begins at the least direct gap of 2.48 eV.", "Some polarisation reaches 1 per μm at 2.73 eV, and at 3.20 eV all of them do, a spread of 0.46 eV. The first polarisation lies at 45° from b and the last at 8° from a, 81° apart. In between, the strongest absorption falls back to 1.8 per μm, at 2.90 eV.", "Up to 9 eV, the mean ε₂, smoothed by 0.1 eV, has peaks of 4.2 at 3.5 eV, 3.6 at 3.8 eV, 3.8 at 5.5 eV and 2.0 at 7.0 eV.", "The mean index rises by 0.1535 from 656 to 486 nm, for an Abbe number of 6.9, which doesn't count, since the crystal absorbs at or near those wavelengths.", "Sunlight (AM1.5G) offers 6.6 mA/cm² above the band gap of 2.47 eV, of which a film 500 nm thick on a mirror, with no reflection at its front, absorbs 3.6. With only the radiative loss of a perfect absorber with that gap, a film's efficiency would be 7.1%.", "The remaining notes are on the crystal's structure and ground state.", "Its volume ends 6% smaller than in the measured structure from which it began. The calculation leaves out thermal and zero-point expansion.", "In our tests on crystals of molecules, so narrow a gap in r²SCAN+rVV10 was typically 25 to 40% narrower than HSE06's, which may itself be too narrow."]}, "run_times": {"this_property": ["HSE06 single point with band energies (64 atoms, 18 k-points, bands at 6 k-points): 66 s on 32 vCPUs (Intel Xeon).", "r²SCAN+rVV10 single point with independent-particle optics (64 atoms, 30 k-points, 282 bands, k·p interpolation between the k-points): 44 s on 16 vCPUs (AMD EPYC).", "r²SCAN+rVV10 single point with independent-particle optics (64 atoms, 30 k-points, 1 k-point for the optics, 83 empty bands): 29 s on 16 vCPUs (AMD EPYC).", "Together these used 55 vCPU-minutes."]}}